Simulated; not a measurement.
{"formula": "ZrPd6Au2", "space_group": "P4_2/mnm", "property": "Bader charges", "method": {"name": "r²SCAN, with Bader's analysis of the density", "program": "our DFT code", "known_error": "In our tests on over 100 crystals, our DFT code's and VASP's mean charges of an element differed by 0.01 e in the median, and by about 0.3 e at most, in perchlorates, where our DFT code's match a calculation with all the electrons."}, "notes": ["Sites are numbered by element in the order of the structure's list, and are given only where an element's atoms differ by 0.05 e or more.", "A Bader charge is not an oxidation state: in a salt it's usually smaller, and in an alloy it also counts how the atoms share the space.", "Our own script averages the atoms' charges, and gives any maximum of the density on a bond between two like atoms of a non-metal or metalloid to those atoms.", "Electrons between the atoms, as in an electride, count as an atom's unless the density has a maximum there.", "The values leave out spin–orbit coupling."], "structure": {"cell": {"a": 8.378, "c": 4.095}, "sites": [["Zr", "2a", 0, 0, 0], ["Pd", "4f", 0.3395, 0.3395, 0], ["Pd", "8i", 0.0046, 0.3311, 0], ["Au", "4g", 0.3267, 0.6733, 0]], "relaxed_in": "r²SCAN", "starting_structure": "a calculated one from the Alexandria database"}, "values": {"mean_charges_e": {"Zr": 1.89, "Pd": -0.18, "Au": -0.41}, "charges_of_unlike_sites_e": {"Pd1": -0.24, "Pd2": -0.15}, "mean_basin_volumes_Å3": {"Zr": 12.1, "Pd": 15.9, "Au": 18.0}}, "ground_state": {"method": "r²SCAN", "program": "our DFT code", "energy_above_hull_meV_per_atom": 0, "magnetic_order": "none"}, "run_times": {"this_property": ["Our DFT code, r²SCAN single point with Bader charges (18 atoms, 300 k-points): 69 s on 4 vCPUs (Intel Xeon)."]}}